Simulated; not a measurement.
{"formula": "Ba2Sr4As3F2", "space_group": "I4/mmm", "property": "relaxed structure and formation energy", "method": {"name": "r²SCAN+rVV10", "program": "dft"}, "notes": ["A learned potential took the relaxation's first steps, and DFT finished it. No distortion of lower symmetry was looked for, except any that an order of spins or orbitals brings, so the crystal may be unstable against one.", "The hull is built from a list of measured and predicted phases of these elements, in the same method. Most of those were relaxed by a learned potential and then loosely by DFT, which in a few left the potential's cell as it was.", "The states at the Fermi level are averaged over about 0.1 eV.", "A label such as As1 counts that element's sites, in the structure's order.", "The formation energy is relative to bcc Ba, fcc Sr (ferromagnetic in r²SCAN+rVV10, unlike the real metal; the moments lower that metal by about 8 meV per Sr atom), grey As and F₂ molecules.", "Our list of phases has no other structure of this formula, so none was compared."], "values": {"formation_energy_eV_per_atom": -2.058, "energy_above_hull_meV_per_atom": 50, "cohesive_energy_eV_per_atom": 4.17, "band_gap_eV": 0.0, "states_at_fermi_level_per_eV_per_atom": 0.25, "unenhanced_sommerfeld_coefficient_mJ_per_K2_per_mol_of_atoms": 0.59, "density_g_per_cm3": 4.76, "volume_Å3_per_atom": 28.17, "magnetic_order": "none", "dimensions_of_bonding": 3, "is_polar": false, "nearest_neighbours_Å": {"Sr–F": 2.51, "Ba–F": 2.76, "Sr–As": 3.17, "Ba–As": 3.31}, "neighbours": {"Ba": "1 F at 2.76 Å and 5 As (1 at 3.31 and 4 at 3.63 Å) [BaFAs₅ octahedron, angles 74 to 106°]", "Sr": "2 F at 2.51 Å (160° apart) and 4 As (2 at 3.17 and 2 at 3.32 Å) [SrF₂As₄ octahedron, angles 81 to 102°]", "As1": "8 Sr at 3.17 Å", "As2": "5 Ba (1 at 3.31 and 4 at 3.63 Å) and 4 Sr at 3.32 Å", "F": "4 Sr at 2.51 Å and 1 Ba at 2.76 Å"}, "shortest_distances_of_other_pairs_Å": {"Sr–Sr": 3.49}, "lowest_mixture_of_other_formulas": [{"formula": "Sr5As3", "space_group": "P6_3/mcm", "share_of_atoms": 0.436, "formation_energy_eV_per_atom": -1.293, "structure_is_from": "the Materials Project"}, {"formula": "Ba5As3", "space_group": "P6_3/mcm", "share_of_atoms": 0.291, "formation_energy_eV_per_atom": -1.288, "structure_is_from": "the Materials Project"}, {"formula": "SrF2", "space_group": "Fm-3m", "share_of_atoms": 0.273, "formation_energy_eV_per_atom": -4.284, "structure_is_from": "the Materials Project"}], "energy_above_that_mixture_meV_per_atom": 50}, "structure": {"cell": {"a": 4.94, "c": 25.395}, "sites": [["Ba", "4e", 0, 0, 0.2958], ["Sr", "8g", 0, 0.5, 0.0785], ["As", "2a", 0, 0, 0], ["As", "4e", 0, 0, 0.1656], ["F", "4e", 0, 0, 0.4047]], "relaxed_in": "r²SCAN+rVV10", "before_relaxation": {"source": "a calculated one from the Alexandria database", "space_group": "I4/mmm", "cell": {"a": 5.02, "c": 25.613}, "sites": [["Ba", "4e", 0, 0, 0.2953], ["Sr", "8g", 0, 0.5, 0.079], ["As", "2a", 0, 0, 0], ["As", "4e", 0, 0, 0.165], ["F", "4e", 0, 0, 0.4068]]}}, "notes_on_the_results": {"notes": ["Through its 5 As and 1 F, Ba shares faces with 4 Sr, edges with 8 Ba, and corners with 4 Ba (Ba–As–Ba 149°) and 12 Sr. Through its 4 As and 2 F, Sr shares faces with 2 Ba and 4 Sr, edges with 3 Sr, and corners with 6 Ba and 8 Sr (Sr–F/As–Sr 113 to 180°).", "No moments survive from a start with parallel spins."], "on_the_method": {"known_error": "On compounds with a large volume per atom in our tests, it missed measured formation enthalpies by 0.06 eV per atom and volumes by 1.7% on average. Its competing phases and elements may have used any of our builds. Put on one zero, their energies agreed within 0.13 meV per atom in nine of ten, but about one magnetic run in fifty ended in another state."}}, "run_times": {"relaxation_and_ground_state": ["The learned potential PET-MAD, first guess at the structure, which DFT may not use (11 atoms): 12 s on 4 vCPUs (AMD EPYC).", "r²SCAN+rVV10 single point, 4 runs (11 atoms): from 10 s (100 k-points, light settings) to 20 s (288 k-points) on 4 vCPUs (AMD EPYC), summing to 57 s.", "r²SCAN+rVV10 relaxation (11 atoms, 128 k-points, 6 steps): 11 s on 16 vCPUs (AMD EPYC).", "r²SCAN+rVV10 single point with band energies (11 atoms, 144 k-points, bands at 91 k-points): 14 s on 16 vCPUs (AMD EPYC).", "Together these used 11 vCPU-minutes."]}}